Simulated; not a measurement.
{"formula": "BaPd2Si2", "space_group": "Cmcm", "property": "electron–phonon coupling and superconductivity", "method": {"name": "Harmonic phonons and their coupling to the electrons by linear response in r²SCAN, without spin–orbit coupling, and then the isotropic Eliashberg equations, with an assumed μ* of 0.13, the conventional value (arXiv:cond-mat/9604124), which we take at the phonons' root mean square energy", "program": "dft", "known_error": "In our tests on 39 superconductors it gave 0.3 to 5.5 times the measured transition temperature, and typically 1.3 times, on 20 its λ was typically 1.5 times the value inferred from experiment, and a few metals that hardly superconduct, or don't, got transitions of up to 12 K."}, "notes": ["The mesh of phonons stands for a supercell 11 Å wide. The electrons' smearing of 0.4 eV, with which the phonons were calculated, can hide a weak charge-density wave. For the sums over the Fermi surface, the phonons and their coupling were interpolated onto a much denser mesh.", "A transition temperature of zero means that none was found down to 0.1 K."], "caution": "Some of these results are doubtful; see the notes after them.", "structure": {"cell": {"a": 6.993, "b": 5.623, "c": 11.488}, "sites": [["Ba", "4c", 0, 0.2072, 0.25], ["Pd", "8e", 0.2028, 0, 0], ["Si", "8f", 0, 0.3163, 0.5676]], "relaxed_in": "r²SCAN", "starting_structure": "a calculated one, made by putting other elements into a structure from the Materials Project or the Crystallography Open Database and relaxing it with the learned potential PET-OMat"}, "values": {"electron_phonon_coupling_lambda": 0.28, "lambda_by_the_element_that_moves": {"Ba": 0.07, "Pd": 0.12, "Si": 0.09}, "three_lowest_branches_share_of_lambda_percent": 18, "most_strongly_coupled_share_of_the_zone_that_gives_half_of_lambda_percent": 41, "superconducting_temperature_K": 0.0, "superconducting_temperature_at_other_mu_star_K": {"0.10": 0, "0.16": 0}, "superconducting_temperature_anisotropic_K": 0.0, "sommerfeld_coefficient_with_phonon_enhancement_mJ_per_K2_per_mol_of_formula_units": 3.9, "states_of_both_spins_at_fermi_level_per_eV_per_atom": 0.26, "plasma_energy_eV": 3.4, "root_mean_square_fermi_speed_1e6_m_per_s": 0.63, "coupling_weighted_logarithmic_mean_phonon_energy_meV": 14, "coupling_weighted_root_mean_square_phonon_energy_meV": 21, "lambda_times_mean_square_phonon_energy_meV2": 120, "phonon_energy_below_which_half_of_lambda_lies_meV": 15, "highest_phonon_energy_meV": 46}, "ground_state": {"method": "r²SCAN", "program": "dft", "energy_above_hull_meV_per_atom": 22, "magnetic_order": "none"}, "notes_on_the_results": {"notes": ["With an eighth of the points on the mesh for the Fermi surface, λ comes out within 1%. The full mesh's density of states is within 3% of the converged one. The phonons' own mesh wasn't refined. The phonons were calculated directly at none of the wavevectors that would double the primitive cell, so an instability there could be missed.", "The remaining notes are on the crystal's structure and ground state.", "The crystal lies 22 meV per atom above another structure of this formula, one built by analogy with a form of BaPt₂Si₂, in space group C2/c."]}, "run_times": {"this_property": ["r²SCAN single point, 2 runs (10 atoms): 12 s (48 k-points) and 37 s (432 k-points) on 4 vCPUs (Intel Xeon).", "r²SCAN relaxation (10 atoms, 216 k-points, 2 steps): 16 s on 16 vCPUs (Intel Xeon).", "r²SCAN DFPT electron–phonon coupling with its ground state, Boltzmann resistivity and Eliashberg equations (10 atoms, 243 k-points, 9-point q-mesh, 4,608-point fine k- and q-mesh): 17 min on 60 vCPUs (Intel Xeon).", "Together these used 17 vCPU-hours."]}}